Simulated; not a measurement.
{"formula": "K3Ni(CO3)(PO4)", "space_group": "Pmmn", "property": "lattice thermal conductivity", "of": {"temperature_K": 600}, "method": {"name": "the phonons' Boltzmann equation by relaxation times, with three-phonon and isotope scattering but none by spins, and wave-like tunnelling between branches, on forces from r²SCAN+U", "program": "The DFT code and phono3py 4.13, with our own scripts for the force constants", "known_error": "In our tests near 300 K, some in PBEsol, crystals that were too anharmonic for this method or had imaginary modes came out at 0.3 to 4 times the measured value."}, "notes": ["The crystal is taken as perfectly ordered, and any mixing of its elements on one kind of site, as in a solid solution, would usually lower the conductivity, and greatly if their masses differ widely.", "An element's sites are numbered in the order in which the structure lists them.", "Wavevectors q are in the reciprocal axes of the conventional cell.", "The remaining notes are on the crystal's structure and ground state.", "In our tests on oxides of divalent Mn or Ni, the gap in r²SCAN with a U was mostly too narrow, by up to 1.8 eV.", "r²SCAN+U can choose the wrong magnetic order, or give one to a crystal that really has none."], "caution": "Some of these results are doubtful; see the notes after them.", "structure": {"origin_choice": 2, "cell": {"a": 5.568, "b": 6.727, "c": 9.433}, "sites": [["K", "2a", 0.25, 0.25, 0.0685], ["K", "4e", 0.25, 0.5107, 0.7011], ["Ni", "2b", 0.25, 0.75, 0.3451], ["C", "2b", 0.25, 0.75, 0.0815], ["P", "2a", 0.25, 0.25, 0.4184], ["O", "2b", 0.25, 0.75, 0.9464], ["O", "4e", 0.25, 0.0645, 0.3217], ["O", "4f", 0.0229, 0.25, 0.5114], ["O", "4f", 0.552, 0.25, 0.8457]], "relaxed_in": "r²SCAN+U (U = 2.4 eV on Ni)", "starting_structure": "a calculated one from the Alexandria database"}, "values": {"conductivity_W_per_m_K": null}, "ground_state": {"method": "r²SCAN+U", "program": "dft", "energy_above_hull_meV_per_atom": 0, "magnetic_order": "antiferromagnetic"}, "notes_on_the_results": {"notes": ["The conductivity isn't settled, since the fitted force constants give imaginary phonons, among them one of 14i cm⁻¹ at q = (0, 0, 1/2) (in the Brillouin zone of Pmmn), moving the atoms mostly along b, with 34% of its kinetic energy on O (11% on O2 and 10% on O3), 34% on K (20% on K2 and 13% on K1), 22% on Ni and 10% on P, so the crystal may be unstable at 0 K in this method, though the error from the fit or the k-points can be as large in a soft mode.", "With the imaginary modes simply left out, phono3py gives 1.2 W/(m K) at 600 K, as a mean over directions, with principal values from 0.83 to 1.7. That is by relaxation times and tunnelling, and without four-phonon scattering. It may be far off, and counts as no value. In our test in DFT, five real crystals with modes of up to 110i cm⁻¹ came out at 0.3 to 1.9 times their measured conductivities.", "The forces are those of the antiferromagnetic state that was calculated, at 0 K. Its spins then have less symmetry than the crystal, so the fit averages the force constants over their domains, and misses the harmonic forces by 0.2%. Heat that the spins carry is left out, and so is their scattering of phonons. That scattering would lower the lattice's part, above all where the spins are disordered. In our test at 300 K, MnF₂, MnO and MnTe, and NiO and Fe₂O₃ with a U, came out at 0.7 to 1.4 times their measured conductivities, but Cr₂O₃ at 3.4 times.", "Its harmonic spectrum, by frozen waves, leaves it unsettled whether any mode is imaginary. The lowest came out at 10i cm⁻¹ at q = (0, 0, 1/3)."]}, "run_times": {"this_property": ["Drawing of randomly displaced supercells: 5 s on 4 vCPUs (AMD EPYC).", "r²SCAN+U single point, 32 runs (spin-polarised): from 31 s (260 atoms, 1 k-point) to 5.4 min (260 atoms, 4 k-points) on 16 vCPUs, summing to 60 min.", "PBEsol+U single point, 2 runs (52 atoms, spin-polarised): 10 s (16 k-points) and 47 s (60 k-points) on 16 vCPUs (Intel Xeon).", "PBEsol+U relaxation (52 atoms, 16 k-points, spin-polarised, 5 steps): 29 s on 16 vCPUs (Intel Xeon).", "PBEsol+U single point with band energies, 2 runs (52 atoms, 60 k-points, spin-polarised): 39 s (bands at 43 k-points) and 1.7 min (bands at 90 k-points) on 16 vCPUs.", "PBEsol+U DFPT permittivity and Born charges with their ground state (52 atoms, 16 k-points, further k-points of its own for the field's response, spin-polarised): 68 s on 16 vCPUs (AMD EPYC).", "phono3py, harmonic phonons, after a fit of force constants to given forces (26 atoms, 245 q-points): 92 s on 16 vCPUs (AMD EPYC).", "phono3py, phonon Boltzmann transport by relaxation times with three-phonon scattering, after a fit of force constants to given forces (26 atoms, 245 q-points): 4.1 min on 16 vCPUs (AMD EPYC).", "Together these used 19 vCPU-hours."]}}